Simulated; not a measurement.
{"formula": "PbBr2", "space_group": "Pnma", "property": "spin–orbit splittings at the band edges", "method": {"name": "r²SCAN with spin–orbit coupling", "program": "dft", "known_error": "In our tests on 11 semiconductors with no atom heavier than tellurium, r²SCAN's split-off energies were typically 5% under the measured ones (in Carrier and Wei, arXiv:cond-mat/0403409), while its gaps are usually too narrow, and its spin splittings have had only one test against measurement (Sakano et al., arXiv:1205.3005)."}, "notes": ["The bands, and so the gap, were made self-consistent with spin–orbit coupling, with no atom moved.", "The crystal has an inversion, which with time reversal keeps every level twofold, so no band's spins are split.", "Coordinates of k are in the reciprocal axes of the conventional cell.", "The remaining notes are on the crystal's structure and ground state.", "Without spin–orbit coupling, the gap in r²SCAN+rVV10 of a halide of Tl or Pb is typically about 10% too narrow.", "With spin–orbit coupling a gap in r²SCAN+rVV10 is usually too narrow, so it needn't be nearer the real one than the gap without."], "structure": {"cell": {"a": 8.004, "b": 4.725, "c": 9.58}, "sites": [["Pb", "4c", 0.2344, 0.25, 0.0895], ["Br", "4c", 0.0172, 0.25, 0.8384], ["Br", "4c", 0.1419, 0.25, 0.4206]], "relaxed_in": "r²SCAN+rVV10", "starting_structure": "a measured one from the Crystallography Open Database"}, "values": {"r²SCAN_gap_without_the_coupling_eV": 3.58, "r²SCAN_gap_with_the_coupling_eV": 2.91, "valence_top_at": "near k = (0.5, 0.4, 0)", "conduction_bottom_at": "Γ", "valence_spin_splitting_meV": 0, "valence_spin_splitting_coefficient_α_eV_Å": 0, "conduction_spin_splitting_meV": 0, "conduction_spin_splitting_coefficient_α_eV_Å": 0}, "measured": ["The measured band gap is 4.1 eV, below 8 K, by two-photon excitation spectroscopy, on a single crystal, taken here to be of the form with space group Pnma (Iwanaga and Hayashi, arXiv:cond-mat/0208320, 2002).", "A measured gap includes the effects of vibrations and of spin–orbit coupling, which usually narrow it, and an optical one is lower again by the exciton's binding. Where the gap is indirect, a value that isn't said to be direct or indirect may be the lowest direct gap.", "Measured: band gap 4.23 eV (from exciton spectrum).", "Measured: optical gap 3.97 eV (8 K, polarized reflectance)."], "ground_state": {"method": "r²SCAN+rVV10", "program": "dft", "energy_above_hull_meV_per_atom": 0, "magnetic_order": "none"}, "notes_on_the_results": {"notes": ["Without the coupling, neither edge is a threefold level that lies clear of the other bands, so no split-off energy is given."]}, "run_times": {"this_property": ["r²SCAN single point, 2 runs (12 atoms): 5 s (45 k-points) and 7 s (108 k-points) on 4 vCPUs (AMD EPYC).", "r²SCAN single point with band energies, 3 runs (12 atoms, 45 k-points): from 5 s (bands at 56 k-points) to 9 s (bands at 77 k-points) on 16 vCPUs, summing to 21 s.", "r²SCAN single point with band energies (12 atoms, 45 k-points, bands at 30 k-points): 9 s on 4 vCPUs (AMD EPYC).", "r²SCAN+SOC single point with band energies (12 atoms, 45 k-points, with a search for the band edges over many further k-points): 17 s on 16 vCPUs (AMD EPYC).", "Together these used 12 vCPU-minutes."]}}